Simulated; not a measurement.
{"formula": "Rb4CaCd3Br12", "space_group": "Im-3m", "property": "refractive index and optical absorption", "method": {"name": "r²SCAN+rVV10 by independent particles, moved to HSE06's gap, without excitons, local fields, phonons or spin–orbit coupling", "program": "dft", "known_error": "In our tests on 54 crystals with direct gaps over 1.2 eV, it missed the refractive index measured below the gap by 3% on average, while Abbe numbers were about a quarter too high, and absorption near the edge was often only half the measured."}, "notes": ["The onsets share the error of HSE06's gap. In our tests on 31 oxides and halides of Zn, Cd, Ga, In, Ge, Sn or Sb, HSE06's gap was nearly always narrower than the measured one, by 0.55 eV on average.", "The remaining notes are on the crystal's structure and ground state.", "The gap of a halide in r²SCAN+rVV10 is typically 25 to 35% too narrow, by our tests."], "values": {"refractive_index_at_long_wavelengths": 1.83, "electronic_permittivity": 3.36, "refractive_index_at_589_nm": 1.89, "abbe_number": 21, "onset_of_direct_absorption_at_1_per_μm_eV": 3.49, "onset_above_band_gap_eV": 0.53, "onset_of_direct_absorption_at_10_per_μm_eV": 4.46, "direct_absorption_at_589_nm_per_μm": 0, "efficiency_of_an_ideal_solar_cell_0.5_μm_thick_by_direct_absorption_percent": 1.1}, "structure": {"cell": {"a": 11.002}, "sites": [["Rb", "8c", 0.25, 0.25, 0.25], ["Ca", "2a", 0, 0, 0], ["Cd", "6b", 0, 0.5, 0.5], ["Br", "12d", 0.25, 0, 0.5], ["Br", "12e", 0.2545, 0, 0]], "relaxed_in": "r²SCAN+rVV10", "starting_structure": "a calculated one from the Alexandria database"}, "ground_state": {"method": "r²SCAN+rVV10", "program": "dft", "energy_above_hull_meV_per_atom": 49, "magnetic_order": "none"}, "notes_on_the_results": {"notes": ["Every transition is moved up by 0.50 eV, which makes the least direct gap 2.96 eV, as in HSE06. That is also its band gap. The calculated cell is nearly 4 copies of a smaller one, whose bands it folds together, so the least direct gap here may be an indirect gap of that smaller cell.", "The transition across r²SCAN+rVV10's least direct gap, at Γ in this cell's folded zone, is forbidden or nearly so: its Kane energy 2|p|²/m is under 0.01 eV. The first transition at that point whose mean Kane energy is 1 eV or more lies 0.52 eV higher.", "Direct absorption that is under 1 per μm, but can still matter in a thick piece, begins at the least direct gap of 2.96 eV.", "Up to 10 eV, the mean ε₂, smoothed by 0.1 eV, has peaks of 1.7 at 5.0 eV, 5.0 at 7.7 eV and 4.7 at 8.5 eV.", "Sunlight (AM1.5G) offers 2.1 mA/cm² above the band gap of 2.96 eV, of which a film 500 nm thick on a mirror, with no reflection at its front, absorbs 0.4. With only the radiative loss of a perfect absorber with that gap, a film's efficiency would be 1.1%."]}, "run_times": {"this_property": ["HSE06 single point with band energies (20 atoms, 3×3×3 k-mesh, bands at 4 k-points): 71 s on 16 vCPUs (Intel Xeon).", "r²SCAN+rVV10 single point with independent-particle optics (20 atoms, 3×3×3 k-mesh, 214 bands, k·p interpolation between the k-points): 88 s on 4 vCPUs (Intel Xeon).", "r²SCAN+rVV10 single point with independent-particle optics (20 atoms, 3×3×3 k-mesh, 1 k-point for the optics, 45 empty bands): 44 s on 4 vCPUs (Intel Xeon).", "Together these used 28 vCPU-minutes."]}}